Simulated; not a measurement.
{"formula": "Sc2Mo3Si4", "space_group": "Pnma", "property": "Seebeck coefficient against doping and temperature", "of": {"carriers": "electrons"}, "method": {"name": "Boltzmann equation at a constant relaxation time, on r²SCAN's bands with spin–orbit coupling", "program": "The DFT code and BoltzTraP2 26.3.1", "known_error": "In our tests on six undoped semimetals at 300 K, it had the wrong sign in four, and missed the measured coefficients by 9 to 177 μV/K. In later tests with the DFT code on ScAs and WSi₂, whose bands overlap by over 1 eV, it had the right signs, and missed their small coefficients by up to 7 μV/K. In our tests on 18 doped crystals with gaps under 1 eV in r²SCAN, it missed 76 measured coefficients by 24 μV/K in the median, and nine in ten by under 100. Our checks add no k-points between the lines that a note describes, so a value can occasionally be off by several times what they show, above all where many bands cross near an edge, as in a supercell."}, "notes": ["Each mass is that of one parabolic band with as many electrons and the same conductivity or Seebeck coefficient. Those are of the electrons alone, and count the undoped crystal's own among them.", "The values without an axis are for grains of all orientations side by side.", "While one sign of carrier conducts, the coefficient depends on how the relaxation time changes with energy, and not on its length. The second set of values has scattering in proportion to the density of states, which in doped crystals missed measurements by more, nearly always falling short, and sometimes had the wrong sign. Among undoped semimetals it had the measured sign in CoSi, NbP, NbAs, TaAs and ScAs, but on r²SCAN's bands not in Fe₂VAl.", "Doping only moves the Fermi level in the static crystal's bands, which is crude at 10²¹ per cm³. Phonon drag and polarons are left out, and whether the crystal can be so doped or so heated isn't calculated."], "caution": "Some of these results are doubtful; see the notes after them.", "values": {"net_doping_per_cm3": [1e+18, 1e+19, 1e+20, 1e+21], "seebeck_coefficient_microvolt_per_K": {"300 K": [10, 9, -3, -60], "600 K": [-4, -5, -10, -54], "900 K": [-15, -15, -18, -44]}, "seebeck_coefficient_with_scattering_by_density_of_states_microvolt_per_K": {"300 K": [-11, -12, -20, -50], "600 K": [-36, -36, -39, -52], "900 K": [-34, -34, -35, -43]}, "seebeck_coefficient_by_axis_microvolt_per_K": {"a": {"300 K": [-38, -39, -49, -76], "600 K": [-72, -72, -77, -98], "900 K": [-80, -80, -82, -96]}, "b": {"300 K": [33, 32, 18, -50], "600 K": [42, 42, 36, -13], "900 K": [43, 43, 40, 15]}, "c": {"300 K": [19, 18, 11, -51], "600 K": [-27, -27, -31, -65], "900 K": [-60, -60, -62, -78]}}, "conductivity_over_relaxation_time_1e18_per_ohm_m_s": {"300 K": [13, 13, 13, 20], "600 K": [21, 21, 21, 25], "900 K": [27, 27, 27, 30]}, "conductivity_over_relaxation_time_by_axis_1e18_per_ohm_m_s": {"a": {"300 K": [11, 11, 12, 22], "600 K": [19, 19, 19, 27], "900 K": [26, 26, 27, 33]}, "b": {"300 K": [20, 20, 20, 28], "600 K": [33, 33, 32, 33], "900 K": [41, 41, 41, 39]}, "c": {"300 K": [8.9, 8.8, 8.7, 10], "600 K": [12, 12, 12, 14], "900 K": [14, 14, 14, 17]}}, "undoped_seebeck_coefficient_microvolt_per_K": {"300 K": 10, "600 K": -4, "900 K": -15}, "undoped_seebeck_coefficient_with_scattering_by_density_of_states_microvolt_per_K": {"300 K": -11, "600 K": -36, "900 K": -34}, "undoped_seebeck_coefficient_by_axis_microvolt_per_K": {"a": {"300 K": -38, "600 K": -72, "900 K": -80}, "b": {"300 K": 34, "600 K": 42, "900 K": 43}, "c": {"300 K": 19, "600 K": -27, "900 K": -60}}, "undoped_conductivity_over_relaxation_time_1e18_per_ohm_m_s": {"300 K": 13, "600 K": 21, "900 K": 27}, "undoped_conductivity_over_relaxation_time_by_axis_1e18_per_ohm_m_s": {"a": {"300 K": 11, "600 K": 19, "900 K": 26}, "b": {"300 K": 20, "600 K": 33, "900 K": 41}, "c": {"300 K": 8.9, "600 K": 12, "900 K": 14}}, "undoped_carriers_of_each_sign_per_cm3": {"300 K": 2.7e+20, "600 K": 6.1e+20, "900 K": 1e+21}, "fermi_level_above_the_conduction_band_bottom_eV": {"300 K": [0.05, 0.05, 0.06, 0.12], "600 K": [0.06, 0.06, 0.07, 0.12], "900 K": [0.07, 0.07, 0.07, 0.12]}, "conductivity_mass_in_electron_masses": {"300 K": [1.2, 1.2, 1.2, 1.5], "600 K": [1.6, 1.6, 1.6, 1.7], "900 K": [1.9, 1.9, 1.9, 2.0]}, "seebeck_mass_in_electron_masses": {"300 K": [3.0, 3.0, 3.0, 2.7], "600 K": [2.6, 2.6, 2.6, 2.5], "900 K": [2.4, 2.4, 2.4, 2.3]}, "highest_power_factor_over_relaxation_time_1e10_W_per_m_K2_s": {"300 K": 7.1, "600 K": 7.2, "900 K": 5.7}, "doping_at_that_power_factor_per_cm3": {"300 K": 1e+21, "600 K": 1e+21, "900 K": 1e+21}, "seebeck_coefficient_at_that_power_factor_microvolt_per_K": {"300 K": -60, "600 K": -54, "900 K": -44}, "overlap_of_these_bands_eV": 0.08}, "structure": {"cell": {"a": 6.539, "b": 12.628, "c": 6.774}, "sites": [["Sc", "8d", 0.0032, 0.0929, 0.1697], ["Mo", "4c", 0.1651, 0.25, 0.4943], ["Mo", "8d", 0.1708, 0.6236, 0.3334], ["Si", "4c", 0.0329, 0.25, 0.8749], ["Si", "4c", 0.299, 0.25, 0.1383], ["Si", "8d", 0.1642, 0.0449, 0.5372]], "relaxed_in": "r²SCAN", "starting_structure": "a calculated one from the Materials Project"}, "ground_state": {"method": "r²SCAN", "program": "dft", "energy_above_hull_meV_per_atom": 0, "magnetic_order": "none"}, "notes_on_the_results": {"notes": ["The undoped crystal's own electrons and holes change the coefficient by 10 μV/K or more up to 10²¹ per cm³ at 300 K, up to 10²¹ at 600 K and up to 10²¹ at 900 K, and the second set's often at heavier doping and lower temperature too. Those values, of which some even have their sign reversed, hang on the overlap, and on giving electrons and holes the same relaxation time.", "The bands have an overlap of 0.08 eV, against an overlap of 0.10 eV without spin–orbit coupling. A narrow gap or an overlap can change much with the method, and these results with it.", "The sums count the calculated bands' states within 1.2 eV of the band edges, with BoltzTraP2's limit on the Fermi function's argument (fd._FD_XMAX) set to 60. For the second set, our script finds the mean squared velocity at each energy in bins of 0.005 meV, on up to eight randomly shifted k-meshes.", "BoltzTraP2 interpolated the bands from 1,292 k-points that symmetry leaves distinct, and misses further points near the edges by about 2 meV. The crystal's lattice planes lie up to 12.6 Å apart, so each k-point near a band edge was put on a line of 16 across the zone, at right angles to those planes. As a check, the sums were repeated with lines of half as many, and with a Fourier series that is smoother from one line to the next, and on a coarser mesh of the interpolated bands, each time with other random shifts. That changes the given tables of Seebeck coefficients and conductivities by 4% or less, with a coefficient's size taken as at least 86 μV/K and at most 500.", "If the real crystal has a gap, even HSE06 may leave it too narrow or closed, since the structure was relaxed without one, which can move the bonds that set it.", "The undoped values hang on the overlap, and the coefficient above all on the assumption that electrons and holes have the same relaxation time. At 300 K the two sets disagree even in its sign, so the bands alone don't settle it.", "The highest power factor is sought among the dopings of 10¹⁷ to 10²¹ per cm³ that give the coefficient the carriers' own sign, and leave the Fermi level within 0.5 eV of the overlap. At 300, 600 and 900 K it is still rising at one of those limits. At 300, 600 and 900 K its coefficient is under 100 μV/K in size, so the carriers' own conduction of heat would leave a poor thermoelectric.", "The remaining notes are on the crystal's structure and ground state.", "Learned potentials relaxed some other structures of this formula and put them higher, and DFT didn't calculate them, so one may still be lower."]}, "run_times": {"this_property": ["r²SCAN+SOC single point with band energies, 6 runs (36 atoms, 100 k-points): from 1.8 min (bands at 11 k-points) to 4.0 min (bands at 83 k-points) on 16 vCPUs (Intel Xeon), summing to 19 min.", "r²SCAN+SOC single point with band energies, 8 runs (36 atoms, 100 k-points): from 3.9 min (bands at 116 k-points) to 19 min (bands at 117 k-points) on 16 vCPUs (Intel Xeon), summing to 65 min.", "BoltzTraP2, band interpolation and Boltzmann transport, 4 runs (36 atoms, 28 bands): from 27 s (684 irreducible k-points) to 63 s (1,292 irreducible k-points) on 4 vCPUs (AMD EPYC), summing to 2.9 min.", "Together these used 23 vCPU-hours."]}}